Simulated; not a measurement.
{"formula": "PbPuTiO6", "space_group": "P-31c", "property": "vacancy", "of": {"defect": "Ti vacancy", "charge": 0}, "method": {"name": "r²SCAN supercell, relaxed in a fixed cell", "program": "dft", "known_error": "In 25 pure metals the vacancy's energy was 0.3 eV from the measured one on average and up to 1.1 eV off, and five vacancies other than O's in compounds with a gap were 0.2 to 1.1 eV too low; no alloy or metallic compound was checked, and of magnetic compounds only two oxides, whose O vacancies were 0.3 and 0.9 eV too high."}, "notes": ["Only the neutral defect was calculated, though in a crystal with a gap a charged one may cost less.", "The values leave out spin–orbit coupling.", "The remaining notes are on the crystal's structure and ground state.", "A partly filled 5f shell has several states in r²SCAN, and a calculation can end in one that is up to 0.1 eV per atom above the lowest, with another gap and another ranking of the magnetic orders.", "r²SCAN puts the filled 5f levels of plutonium too high and the empty ones too low, so the real gap may be much wider than r²SCAN's, as it was by 1.5 to 2 eV in our tests of three dioxides.", "With spin–orbit coupling a gap in r²SCAN is usually too narrow, so it needn't be nearer the real one than the gap without.", "r²SCAN can choose the wrong magnetic order, or give one to a crystal that really has none."], "caution": "The crystal's structure or ground state is in some doubt; see the notes after the results.", "values": {"formation_energy_with_its_atom_put_in_its_element_eV": null, "element_as": null, "change_of_net_moment_muB": null}, "structure": {"cell": {"a": 5.409, "c": 10.518}, "sites": [["Pb", "2b", 0, 0, 0], ["Pu", "2c", "1/3", "2/3", 0.25], ["Ti", "2d", "2/3", "1/3", 0.25], ["O", "12i", 0.0121, 0.3821, 0.6472]], "relaxed_in": "r²SCAN", "starting_structure": "a calculated one from the Alexandria database"}, "ground_state": {"method": "r²SCAN", "program": "dft", "energy_above_hull_meV_per_atom": 95, "magnetic_order": "ferromagnetic", "kind_of_order_is_decided_in_this_method": false}, "notes_on_the_results": {"notes": ["Its energy isn't settled. The crystal itself has a lower form, into which the defect lets it relax. With the atom put back, the supercell of 72 atoms relaxes to 27 meV per atom under the crystal, or 1.97 eV in all. There Ti has moved furthest, by 0.42 Å, and to within 0.1 Å the space group is P2_1/c. In a supercell of 72 atoms that repeats every 10.5 Å, the calculation gave 11.72 eV for the vacancy, against ω-Ti (space group P6/mmm, lower in r²SCAN than its usual form). The vacancy is set against the supercell relaxed without it, which lies 1.97 eV under the undistorted crystal. The cell's net moment changed by −2.00 μB. A lone vacancy's energy in this crystal may be very different, so nothing here counts as a value. A learned potential (PET-OMat) finds the crystal itself ready to distort, as DFT does, so DFT started from the undistorted crystal. There was no general search for other minima, and one may be lower. Seven further starting structures for DFT had a new bond or two between the vacancy's anions, or one anion moved into the empty site. One of the first kind gave the lowest form. Its lead over the other forms may include the crystal's own gain.", "The remaining notes are on the crystal's structure and ground state.", "The ground state's moments on plutonium are the spins alone, without the orbital moments that spin–orbit coupling brings. The real moments on plutonium, and their order, may be quite different, or they may vanish.", "The magnetic order is undecided, since the lowest states are too close to rank with confidence.", "The gap depends on the order: in r²SCAN and on the same k-points, another state, with opposed spins and no net moment, has a gap that is 0.07 eV wider."]}, "run_times": {"this_property": ["The learned potential PET-OMat, relaxations of a supercell with a vacancy (71 atoms, 1 defect position): 72 s on 16 vCPUs (Intel Xeon).", "r²SCAN relaxation in a fixed cell, with its SCF unconverged (71 atoms, 12 k-points, spin-polarised, 8 steps): 17 min on 16 vCPUs (AMD EPYC).", "r²SCAN relaxation in a fixed cell, 10 runs (12 k-points, spin-polarised): from 14 min (71 atoms, 7 steps) to 1.8 h (71 atoms, 29 steps) on 16 vCPUs, summing to 10 h.", "r²SCAN single point, 6 runs (spin-polarised): from 17 s (18 atoms, 256 k-points) to 49 min (71 atoms, 4×4×4 k-mesh) on 16 vCPUs, summing to 1.7 h.", "r²SCAN single point (18 atoms, 48 k-points, spin-polarised): 59 s on 4 vCPUs (Intel Xeon).", "Together these used 193 vCPU-hours.", "Its runs, timed or not, include those on the perfect crystal, but not any shared ones behind its element's energy."]}}